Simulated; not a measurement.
{"step": "H2O* + Br* → HBr* + OH*", "covered_by": "Br*, 7 in the cell, or 6.2 a nm²", "face": "Mo(110)", "about": "Part of a network of reactions for the thermal atomic layer deposition of Mo on itself. The slab was cut from the crystal at rev-vdW-DF2's lattice (a = 3.149 Å), and is 6.7 Å thick, with its lowest 50% of atoms held. In rev-vdW-DF2's tests of this slab with Cl, CO and an adatom, a finer k-mesh than the energies' moved an energy of adsorption by up to 0.03 eV (1.5%), a wider cell (where the site was the same) by 0.02 eV (0.8%), and more held layers by 0.02 eV (0.9%), where the percentages are of those energies' mean size. ", "method": "Plane-wave PAW DFT in our DFT code. rev-vdW-DF2 made the structures and vibrations, from starts that learned potentials proposed, and r²SCAN+rVV10, optB88-vdW and RPBE are single points on those structures. optB88-vdW is close kin to rev-vdW-DF2, so their agreement shows little. RPBE has no dispersion, so it binds large fragments too weakly, to the slab and to each other. A star marks what is adsorbed. Energies are electronic, with no zero-point energy unless they say so. PET-MAD ran with D3 dispersion. The slab is Mo64, with its lowest 32 atoms held, in a cell of 1.12 nm² by 25 Å, with a dipole correction. Its k-mesh is 2×2 shifted for structures and 3×3 for energies, which are extrapolated from a Gaussian smearing of 0.2 eV. Each energy had a search for lower electronic states. rev-vdW-DF2's also tested for a magnet, and the other methods have spin only where it found one. In a bond or a structure the slab's atoms are marked (s) and the layer's (l), and z is from the slab's highest atom under the layer alone. Atoms count as bonded within 1.22 times the sum of their covalent radii plus 0.1 Å, and hollows of different stacking aren't told apart. Wavenumbers are with the slab held still, so by the reduced mass the stretch of a bond to one of its atoms is too low, by up to about half where that atom is much the lighter. The layer is held still too, so the stretch of a heavy atom's bond to one of its light atoms can be several times too low. The layer's copies are spectators, and whatever the equation names is added to them. Every structure has that same count, which stay whole on the slab but are arranged anew, and its energy is taken against the layer alone, as its own search arranged it, which needn't be the lowest way. What is added can squeeze the spectators into the rest of a small cell, which can cost more than on a wide face at this coverage. Only a metal atom that is added, bare or in a complex, may bond to spectators, and not if one of its ligands is their like. Any other bond to one counts as another species, and so as another step. Whether such a layer would form, or last at a process's temperature, isn't tested here. Each reactant and product is at its lowest found, in a cell of its own with the whole layer.", "the_layer_alone_in_rev-vdW-DF2": {"copies_by_their_bonds": {"Br to 3 Mo": 6, "Br to 4 Mo": 1}}, "search": "The learned potential PET-MAD began 18 scans and 40 guesses with the bonds half made, tried tops in 112 further arrangements of the spectators, and refined the lowest. DFT tried 1 of its lowest paths, and a lower one may exist. Moves between sites, of the spectators too, are taken to be faster than the step.", "known_errors": ["Against 15 barriers of small molecules on Ru, Rh, Ir and NiAl, derived from measurements (three are those of functionals that match molecular beams, one of them RPBE), the mean absolute error was 0.41 eV (46% of the mean size) in rev-vdW-DF2, 0.50 (55%) in r²SCAN+rVV10, 0.35 (39%) in optB88-vdW and 0.16 (18%) in RPBE. On average rev-vdW-DF2 put the 7 from the gas 0.56 eV (77%) too low, the 5 splittings on the surface 0.29 eV (31%) too low and the 3 recombinations 0.28 eV (22%) too high. In rev-vdW-DF2, 29 differences between them of over 0.2 eV (0.87 on average) were 58% off, and 86% had the right sign. So rev-vdW-DF2 missed our pass mark (0.2 eV and 25%, with differences under 50% off and 85% right in sign). RPBE met it. Trends between faces are barely tested. No measured case had a halogen, a precursor or a large ligand, or was on Mo or a silicide.", "That check is of clean faces. Among spectators only two values were checked, water's binding among O on Ru and CO's barrier to burning among O on Rh (with 0.44 of a layer, against the measured 0.5), and the mean absolute error was 0.18 eV (20% of the mean size) in rev-vdW-DF2, 0.33 (37%) in r²SCAN+rVV10, 0.18 (21%) in optB88-vdW and 0.27 (30%) in RPBE. These are too few for a pass.", "A lower arrangement may exist. A fragment that is no step's reactant has seldom had such a start.", "Of 161 random states and tops on covered faces, a search twice as long from another seed found one lower by over 0.1 eV for 29 (18%), by 1.12 eV at most, and only a higher one for 25. It found one for 1 of the 2 that had none.", "In 14 random cases with no spin in the narrower cells, VASP's r²SCAN+rVV10 gave the saddles' heights over their two ends within 0.008 eV of this program's on average (1.0% of their mean size), and 0.04 eV at worst."], "outcome": "The top is a saddle that was converged on DFT's forces, with a negative curvature along its mode. DFT relaxations from its two sides gave the structures before and after it. Those could stop at 0.05 eV/Å, so either may be a shelf and no true minimum. The saddle's mode hardly changes the reacting O–H or H–Br distance, so it's mainly another motion, such as a turn, a slide or an approach to the slab.", "top_above_the_reactants_eV": {"covered": {"rev-vdW-DF2": 1.61, "r²SCAN+rVV10": 1.68, "optB88-vdW": 1.63, "RPBE": 1.66, "range": "0.07 eV, 4% of their mean size (0.07 eV without RPBE)"}, "clean": {"rev-vdW-DF2": 1.36, "r²SCAN+rVV10": 1.43, "optB88-vdW": 1.31, "RPBE": 1.45}}, "top_above_the_products_eV": {"covered": {"rev-vdW-DF2": 0.54, "r²SCAN+rVV10": 0.53, "optB88-vdW": 0.59, "RPBE": 0.53, "range": "0.06 eV, 11% of their mean size (0.06 eV without RPBE)"}, "clean": {"rev-vdW-DF2": 0.23, "r²SCAN+rVV10": 0.23, "optB88-vdW": 0.2, "RPBE": 0.14}}, "reaction_energy_eV": {"covered": {"rev-vdW-DF2": 1.08, "r²SCAN+rVV10": 1.16, "optB88-vdW": 1.03, "RPBE": 1.13, "range": "0.13 eV, 12% of their mean size (0.13 eV without RPBE)", "signs": "agree"}, "clean": {"rev-vdW-DF2": 1.12, "r²SCAN+rVV10": 1.2, "optB88-vdW": 1.11, "RPBE": 1.31}}, "rise_of_the_top_from_the_clean_face_eV": {"rev-vdW-DF2": 0.59, "r²SCAN+rVV10": 0.62, "optB88-vdW": 0.6, "RPBE": 0.8, "range": "0.21 eV, 32% of their mean size (0.03 eV without RPBE)", "signs": "agree"}, "rates": {"about": "By transition-state theory, at kT/h over the highest in free energy of the top and the two sides, with no tunnelling, diffusion or count of equivalent paths. Where two fragments meet, a constant is per site, and is to be multiplied by both coverages. The adsorbate's atoms vibrate harmonically on a rigid slab, with imaginary modes and those under 50 cm⁻¹ raised to that, which understates the entropy of what is loosely bound. They leave out the layer's own vibrations and the entropy of its arrangements.", "°C": [200, 300, 400], "forward": {"rev-vdW-DF2_zero_point_change_to_the_top_eV": -0.03, "rev-vdW-DF2_prefactor_over_the_top_at_300_°C_per_s": "4.7e+11", "log10_rate_constant_per_s": {"rev-vdW-DF2": [-5.1, -2.2, -0.2], "r²SCAN+rVV10": [-5.8, -2.8, -0.7], "optB88-vdW": [-5.2, -2.3, -0.3], "RPBE": [-5.6, -2.7, -0.6], "range": [0.7, 0.6, 0.5], "range_without_RPBE": [0.7, 0.6, 0.5]}}, "backward": {"rev-vdW-DF2_zero_point_change_to_the_top_eV": 0.09, "rev-vdW-DF2_prefactor_over_the_top_at_300_°C_per_s": "7.9e+11", "log10_rate_constant_per_s": {"rev-vdW-DF2": [5.3, 6.4, 7.1], "r²SCAN+rVV10": [5.4, 6.4, 7.2], "optB88-vdW": [4.6, 5.9, 6.7], "RPBE": [5.3, 6.4, 7.2], "range": [0.8, 0.5, 0.5], "range_without_RPBE": [0.8, 0.5, 0.5]}}}, "in_rev-vdW-DF2": {"apart": {"H2O*": "O to 1 Mo", "Br*": "Br to 3 Mo", "HBr*": "Br to 1 Mo", "OH*": "O to 3 Mo"}, "along_the_path": {"before": {"eV_against_the_top_on_the_structures_mesh": -0.45, "parting_O1–H3_Å": 1.01, "forming_H3–Br4_Å": 2.17, "bonded": "O to 2 Mo; Br to 1 Mo"}, "top": {"eV_against_the_top_on_the_structures_mesh": 0.0, "parting_O1–H3_Å": 1.06, "forming_H3–Br4_Å": 1.89, "bonded": "O to 2 Mo"}, "after": {"eV_against_the_top_on_the_structures_mesh": -0.33, "parting_O1–H3_Å": 1.71, "forming_H3–Br4_Å": 1.48, "bonded": "O to 2 Mo"}}, "at_the_top": {"bonds_to_the_slab_Å": {"O1–Mo(s)": [2.22, 2.36]}, "own_bonds_Å": {"O1–H2": 0.99, "O1–H3": 1.06}, "bader_charge_e": -0.63, "bader_charges_e": {"O1": -1.2, "H2": 0.58, "H3": 0.55, "Br4": -0.56}, "work_function_eV": {"the_layer_alone": 4.38, "with_it": 4.73}, "wavenumbers_cm-1": "4i 75 97 176 289 426 644 713 826 1445 2188 3293", "to_the_nearest_spectators_Å": ["H2–Br(l) 2.23", "Br4–Br(l) 3.24", "Br4–Br(l) 3.32"], "structure_Å": "O1 0.00 0.00 1.74; H2 0.83 0.24 2.23; H3 -0.84 0.06 2.38; Br4 -2.46 0.68 3.12; Mo(s) 0.25 -1.07 -0.19; Mo(s) -0.63 1.47 0.00; Br(l) 3.01 0.71 2.11; Br(l) -4.84 2.51 1.93; Br(l) -4.12 -1.94 1.96"}}, "run_times": ["a search for a fragment's layers with the learned potential PET-MAD (78 atoms): 1,186 s on 16 vCPUs (AMD EPYC).", "anneals by molecular dynamics, and relaxations with a learned potential, and not DFT (71 atoms): 87 s on one shared H100.", "relaxations with a learned potential, and not DFT (71 atoms): 1 s on one shared H100.", "rev-vdW-DF2 relaxation of a slab in our DFT code, 5 runs (71 atoms): 37 to 116 s each on 16 vCPUs (AMD EPYC).", "rev-vdW-DF2 single point on a slab in our DFT code, with a search for lower electronic states, 4 runs (71 to 75 atoms): 45 to 555 s each on 16 vCPUs (AMD EPYC, Intel Xeon).", "a search for a fragment's poses with the learned potential PET-MAD (67 atoms): 46 s on 16 vCPUs (AMD EPYC).", "a search for a step's saddles with the learned potential PET-MAD, 2 runs (68 to 75 atoms): 608 to 1,798 s each on 16 vCPUs (AMD EPYC).", "a search for a fragment's poses among spectators with the learned potential PET-MAD (74 atoms): 386 s on 16 vCPUs (Intel Xeon).", "rev-vdW-DF2 search for a saddle and its ends in our DFT code, with the learned potential PET-MAD choosing the steps (75 atoms): 415 s on 16 vCPUs (AMD EPYC).", "r²SCAN+rVV10 single point on a slab in our DFT code, with a search for lower electronic states, 2 runs (71 to 75 atoms): 154 to 293 s each on 16 vCPUs (AMD EPYC, Intel Xeon).", "optB88-vdW single point on a slab in our DFT code, with a search for lower electronic states, 2 runs (71 to 75 atoms): 90 to 116 s each on 16 vCPUs (AMD EPYC, Intel Xeon).", "RPBE single point on a slab in our DFT code, with a search for lower electronic states, 2 runs (71 to 75 atoms): 45 to 76 s each on 16 vCPUs (AMD EPYC, Intel Xeon).", "rev-vdW-DF2 force constants of an adsorbate by finite differences in our DFT code (75 atoms): 314 s on 16 vCPUs (AMD EPYC)."]}